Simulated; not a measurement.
{"material": "amorphous SiO₂/largely crystalline HfO₂ with an oxide layer of Mo, at 10.9×10¹⁴ cations/cm²", "family": "thinner and thicker dipole layers between amorphous silica and largely crystalline hafnia", "design": {"dopant": "Mo", "codopant": null, "share": 50, "cations": 12}, "added_cations_1e14_per_cm2": {"Mo": 10.88}, "method": "Learned potentials made this structure. NEP89 quenched the two films, and PET-MAD relaxed them, and then, with every mass set to 25 u, melted the middle of the stack at 5000 K, held it at 3200 K for 4.5 ps, cooled it to 1400 K in 9 ps and then to 100 K, and relaxed it. r²SCAN at 500 eV (PAW, Γ point, dipole correction) then relaxed it for up to 12 steps, towards 0.12 eV/Å. Atoms tagged 0 stayed where the potentials put them, and those tagged 2 moved as one body. The undoped stacks' and crystalline oxides' values were calculated beforehand in the DFT code, with the same PAW files. A threshold shift is the vacuum step of a blank, which is the same stack with a layer of HfO₂, less this stack's. The blank's layer has as many cations as this one. What HSE06 adds to the blank is taken from a blank with eight. No cell was tested for whether bonds still join the silica to the hafnia.", "check_against_measurements": "At this dose the method failed its check. With La, Al and Y, mean shifts from the blank were 0.37 V off, where predicting no shift gives 0.29, though the three came out in the measured order. From the stack with no layer, which wasn't the check's zero, they were 0.20 V off. The measured values were interpolated or scaled from other doses, and the other elements and quantities are unchecked at this one. No measured shift was compared for Mo.", "limits": "There is no silicon channel, gate metal or fixed charge, and the layer was put at the interface by hand. The potentials have no explicit long-range electrostatics. PET-MAD's energies favour large dipoles more than r²SCAN's do, so it probably exaggerates differences between layers. The slab's free faces can set its gap. The melt's height is fixed by an assumed volume for each oxide, which the added thickness mostly repeats.", "note": "This is one small glass. Its step scatters from glass to glass by 0.6 to 1.2 V, depending on the layer, so only the mean of many is a prediction. A state's shares are as the DFT code divides it among the atoms, and another division would give other shares.", "zero_of_the_shifts": "The blank only adds HfO₂ to HfO₂, which should shift nothing, yet its vacuum step lies 0.41 ± 0.05 V from that of the stack with no layer, for an unknown cause. So the zero of these shifts is unsure by about that much, and those from the blank were mostly more negative than the measured ones.", "threshold_shift_of_all_cells_V": {"mean": -0.455, "standard_error": 0.092, "cells": 126, "mean_from_the_stack_with_no_layer": -0.041}, "r2SCAN": {"vacuum_step_hafnia_less_silica_eV": -1.962, "slab_gap_eV": 2.044, "highest_filled_state_shares": {"O": 0.94, "Si": 0.0, "Hf": 0.05, "Mo": 0.01}, "lowest_empty_state_shares": {"O": 0.4, "Si": 0.0, "Hf": 0.04, "Mo": 0.56}, "threshold_shift_V": -0.36, "largest_force_left_eV_per_angstrom": 0.129, "dopants": {"Mo": {"effective_coordination_number": 3.92, "oxygen_bond_angstrom": 1.781, "share_of_its_oxygens_on_Si": 0.14, "share_of_its_oxygens_on_Hf": 0.47}}, "Si_O_Si_bridges": 44, "oxygens_on_one_Si": 8, "O_O_bonds": 0}, "structure_from_the_learned_potentials": {"cell_angstrom": [10.5, 10.5, 33.0], "elements": "O O O O O Si Si O Si Si Si Si O O O O O O Si O O O Si O Si Si O Si Si O O O O O O Si O O O O Si O O O O Si Si Si O O O Si Si Si O O O O O O O Si O O O Si O O Si Si O O Hf Hf O Hf Hf O Hf O O O O O Hf O O O O Hf O O Hf Hf Hf Hf Hf O Hf O O Hf Hf O O O O O O O O Hf O O Hf O Hf O O O O O Hf O O Hf O O O O O Hf O O O O Hf O Hf O O O Hf O O Mo Mo O O O Mo O O Mo O O O O O O Mo O Mo Mo O O O O Mo O O Mo O Mo O O O O O O O Mo O Mo O O O O O O O O", "tags": "111000101010110100111100010011000101110011101011010100111101110001110000212121122211121111122121111122212111222222222221211111122122211121121222111111111111111111111111111111111111111111111111", "positions_angstrom": [[7.574, 0.676, 9.968], [1.294, 7.849, 9.674], [6.86, 2.904, 11.523], [3.056, 2.138, 5.289], [9.836, 2.84, 7.582], [6.588, 8.017, 8.539], [9.233, 5.211, 11.495], [6.633, 6.939, 7.335], [2.832, 8.227, 9.369], [5.746, 5.693, 6.847], [5.223, 2.98, 11.339], [9.728, 3.36, 6.028], [9.619, 9.57, 10.382], [2.263, 10.24, 13.02], [7.892, 8.933, 8.384], [2.47, 2.022, 14.462], [4.562, 0.267, 6.456], [6.863, 2.815, 7.522], [6.989, 6.988, 11.449], [2.003, 4.295, 13.258], [9.637, 5.23, 13.08], [6.547, 7.314, 9.947], [1.737, 2.535, 6.123], [1.404, 1.349, 7.199], [3.181, 6.99, 6.702], [0.884, 6.308, 9.95], [0.522, 5.616, 8.531], [4.098, 9.515, 7.323], [10.468, 2.409, 11.06], [5.106, 9.672, 11.857], [2.936, 9.624, 8.475], [5.341, 8.984, 8.212], [10.031, 4.957, 6.153], [1.152, 2.243, 12.12], [1.696, 6.51, 6.301], [1.394, 2.854, 13.597], [3.575, 8.046, 10.797], [3.939, 8.41, 13.745], [3.284, 7.019, 8.337], [5.412, 4.876, 8.208], [5.476, 0.432, 12.77], [0.506, 1.786, 9.685], [8.555, 8.244, 17.248], [1.871, 3.975, 6.891], [4.257, 4.231, 11.685], [6.883, 3.196, 5.927], [3.806, 6.932, 14.475], [2.904, 5.034, 12.142], [3.531, 8.483, 6.2], [3.423, 6.259, 13.026], [0.426, 2.668, 5.167], [4.447, 8.236, 12.16], [5.512, 3.273, 8.322], [0.095, 1.511, 8.155], [9.894, 3.912, 10.825], [9.798, 10.156, 13.217], [1.993, 5.484, 10.855], [9.464, 8.258, 20.432], [6.562, 4.777, 5.798], [7.065, 0.573, 12.6], [8.06, 8.011, 12.08], [8.609, 10.126, 9.218], [9.449, 0.382, 8.057], [4.343, 6.039, 6.122], [8.344, 2.953, 5.32], [7.661, 1.477, 11.407], [5.164, 2.732, 9.764], [5.634, 7.117, 12.274], [0.892, 5.282, 6.993], [4.426, 1.811, 6.08], [4.299, 2.592, 7.503], [5.72, 2.302, 5.232], [7.274, 1.778, 27.403], [0.351, 2.722, 23.709], [2.021, 0.635, 27.822], [0.439, 8.2, 23.677], [3.774, 1.785, 27.402], [5.552, 9.522, 24.195], [8.62, 7.097, 19.098], [2.018, 5.888, 27.83], [0.271, 3.038, 25.824], [9.021, 8.328, 27.772], [3.59, 2.105, 16.965], [2.308, 6.927, 23.759], [3.78, 3.038, 23.726], [5.526, 0.634, 27.826], [5.451, 7.095, 23.669], [6.934, 9.01, 22.235], [7.931, 6.608, 23.204], [9.156, 0.257, 22.394], [9.148, 1.614, 23.973], [0.269, 5.564, 26.016], [3.769, 7.038, 27.4], [2.011, 0.472, 21.814], [9.022, 9.696, 26.293], [1.749, 5.554, 22.345], [5.459, 0.299, 22.408], [5.582, 4.091, 24.232], [7.202, 2.755, 23.783], [8.996, 4.191, 24.179], [9.019, 5.886, 27.833], [0.271, 1.781, 27.403], [5.523, 9.699, 26.297], [7.301, 1.17, 22.456], [5.521, 5.89, 27.829], [2.106, 1.717, 23.695], [2.348, 2.331, 19.516], [1.904, 4.237, 24.144], [7.274, 0.313, 26.005], [5.521, 3.077, 27.777], [9.022, 3.073, 27.785], [2.021, 9.702, 26.294], [2.018, 8.329, 27.766], [0.27, 8.29, 25.813], [7.272, 7.035, 27.402], [0.27, 0.316, 26.007], [9.021, 4.445, 26.311], [7.281, 3.036, 25.824], [5.518, 8.331, 27.772], [2.486, 9.958, 15.796], [3.772, 8.29, 25.814], [5.679, 0.428, 20.385], [0.881, 8.415, 19.973], [3.623, 4.466, 22.257], [2.009, 9.415, 24.256], [1.463, 6.435, 17.105], [4.509, 7.693, 20.564], [7.276, 8.285, 25.816], [3.77, 5.563, 26.017], [0.202, 1.516, 21.948], [3.775, 0.316, 26.01], [5.521, 4.451, 26.308], [2.023, 3.076, 27.777], [8.913, 3.098, 16.944], [3.735, 1.971, 21.718], [2.199, 4.823, 20.338], [0.27, 7.037, 27.399], [0.062, 6.873, 18.556], [3.695, 8.336, 23.75], [9.02, 0.63, 27.823], [9.026, 9.215, 23.987], [7.273, 5.562, 26.016], [2.018, 4.449, 26.306], [3.773, 3.038, 25.82], [0.036, 9.815, 18.364], [3.065, 0.246, 14.42], [4.275, 7.881, 18.885], [2.013, 4.495, 17.425], [5.673, 4.057, 16.64], [0.446, 9.548, 22.192], [9.247, 2.145, 15.596], [7.47, 5.791, 17.848], [3.669, 9.783, 22.35], [9.219, 6.045, 14.68], [8.451, 0.168, 20.4], [4.949, 6.486, 17.858], [4.789, 9.416, 18.349], [4.954, 0.317, 14.298], [6.989, 8.352, 19.369], [4.667, 1.719, 12.171], [9.908, 9.305, 16.845], [9.206, 1.676, 11.698], [2.173, 2.683, 17.666], [9.753, 8.871, 12.138], [10.352, 6.354, 23.084], [7.858, 2.309, 14.663], [5.317, 1.685, 23.827], [1.633, 7.245, 21.34], [7.025, 10.189, 19.432], [2.009, 10.057, 20.136], [7.602, 3.962, 22.149], [6.142, 5.646, 16.643], [9.201, 7.728, 14.447], [8.998, 5.089, 22.334], [7.642, 5.495, 11.442], [2.459, 7.657, 18.527], [0.633, 8.229, 16.219], [0.669, 7.996, 12.448], [4.761, 3.933, 19.559], [7.622, 5.549, 15.223], [9.95, 6.424, 10.713], [6.975, 8.013, 23.686], [0.092, 4.129, 22.09], [3.44, 3.554, 20.525], [0.835, 1.861, 16.964], [10.405, 5.652, 15.913], [9.407, 0.256, 15.843], [7.264, 0.388, 17.911], [5.207, 6.476, 15.165], [2.693, 6.734, 15.585], [8.788, 5.718, 20.7], [0.047, 2.958, 14.482]]}, "structure_after_r2SCAN": {"cell_angstrom": [10.5, 10.5, 33.0], "elements": "O O O O O Si Si O Si Si Si Si O O O O O O Si O O O Si O Si Si O Si Si O O O O O O Si O O O O Si O O O O Si Si Si O O O Si Si Si O O O O O O O Si O O O Si O O Si Si O O Hf Hf O Hf Hf O Hf O O O O O Hf O O O O Hf O O Hf Hf Hf Hf Hf O Hf O O Hf Hf O O O O O O O O Hf O O Hf O Hf O O O O O Hf O O Hf O O O O O Hf O O O O Hf O Hf O O O Hf O O Mo Mo O O O Mo O O Mo O O O O O O Mo O Mo Mo O O O O Mo O O Mo O Mo O O O O O O O Mo O Mo O O O O O O O O", "tags": "111000101010110100111100010011000101110011101011010100111101110001110000212121122211121111122121111122212111222222222221211111122122211121121222111111111111111111111111111111111111111111111111", "positions_angstrom": [[7.538, 0.65, 9.967], [1.282, 7.839, 9.694], [6.809, 2.85, 11.575], [3.056, 2.138, 5.289], [9.836, 2.84, 7.582], [6.588, 8.017, 8.539], [9.198, 5.182, 11.514], [6.633, 6.939, 7.335], [2.824, 8.219, 9.378], [5.746, 5.693, 6.847], [5.179, 2.927, 11.349], [9.728, 3.36, 6.028], [9.592, 9.558, 10.386], [2.083, 10.092, 13.35], [7.892, 8.933, 8.384], [2.422, 2.006, 14.509], [4.562, 0.267, 6.456], [6.863, 2.815, 7.522], [6.932, 6.905, 11.429], [1.885, 4.202, 13.176], [9.465, 5.294, 13.121], [6.51, 7.334, 9.953], [1.737, 2.535, 6.123], [1.404, 1.349, 7.199], [3.181, 6.99, 6.702], [0.873, 6.292, 9.953], [0.522, 5.616, 8.531], [4.098, 9.515, 7.323], [10.436, 2.329, 11.101], [5.054, 9.578, 11.924], [2.936, 9.624, 8.475], [5.341, 8.984, 8.212], [10.031, 4.957, 6.153], [1.111, 2.053, 12.156], [1.696, 6.51, 6.301], [1.33, 2.763, 13.594], [3.539, 8.006, 10.823], [3.922, 8.3, 13.8], [3.284, 7.019, 8.337], [5.412, 4.876, 8.208], [5.402, 0.374, 12.786], [0.478, 1.779, 9.695], [8.337, 8.456, 17.565], [1.871, 3.975, 6.891], [4.205, 4.167, 11.713], [6.883, 3.196, 5.927], [3.638, 6.846, 14.53], [2.843, 4.967, 12.133], [3.531, 8.483, 6.2], [3.307, 6.175, 13.07], [0.426, 2.668, 5.167], [4.402, 8.138, 12.207], [5.512, 3.273, 8.322], [0.095, 1.511, 8.155], [9.91, 3.861, 10.952], [9.595, 10.04, 13.291], [1.988, 5.458, 10.829], [9.291, 8.306, 20.468], [6.562, 4.777, 5.798], [6.993, 0.508, 12.602], [8.016, 7.893, 12.111], [8.597, 10.13, 9.214], [9.449, 0.382, 8.057], [4.343, 6.039, 6.122], [8.344, 2.953, 5.32], [7.604, 1.425, 11.426], [5.172, 2.738, 9.766], [5.576, 6.995, 12.266], [0.892, 5.282, 6.993], [4.426, 1.811, 6.08], [4.299, 2.592, 7.503], [5.72, 2.302, 5.232], [6.478, 1.871, 27.872], [-0.472, 2.84, 24.184], [1.225, 0.727, 28.291], [-0.324, 8.148, 24.225], [2.977, 1.878, 27.872], [4.829, 9.631, 24.666], [8.356, 7.119, 19.267], [1.222, 5.981, 28.299], [-0.526, 3.131, 26.293], [8.225, 8.421, 28.241], [3.436, 2.229, 17.034], [1.511, 7.04, 24.044], [2.987, 3.123, 24.174], [4.729, 0.727, 28.295], [4.752, 7.17, 24.24], [6.198, 9.094, 22.698], [7.226, 6.739, 23.627], [8.343, 0.319, 22.966], [8.312, 1.731, 24.504], [-0.528, 5.656, 26.485], [2.972, 7.131, 27.869], [1.167, 0.257, 22.694], [8.225, 9.789, 26.762], [1.011, 5.538, 22.611], [4.711, 0.374, 22.78], [4.779, 4.189, 24.705], [6.407, 2.892, 24.221], [8.233, 4.321, 24.623], [8.222, 5.979, 28.302], [-0.526, 1.874, 27.872], [4.726, 9.792, 26.766], [6.535, 1.309, 22.878], [4.724, 5.983, 28.298], [1.341, 1.808, 24.224], [2.006, 2.222, 19.498], [1.093, 4.337, 24.593], [6.477, 0.406, 26.474], [4.724, 3.169, 28.246], [8.225, 3.166, 28.254], [1.224, 9.795, 26.763], [1.221, 8.422, 28.235], [-0.526, 8.382, 26.282], [6.475, 7.128, 27.871], [-0.526, 0.409, 26.476], [8.224, 4.538, 26.78], [6.484, 3.129, 26.293], [4.721, 8.423, 28.241], [2.566, 9.98, 16.061], [2.975, 8.383, 26.283], [5.091, 0.31, 20.783], [0.69, 8.386, 20.083], [2.797, 4.426, 22.64], [1.266, 9.522, 24.648], [1.193, 6.467, 17.137], [4.167, 7.584, 20.643], [6.479, 8.378, 26.285], [2.974, 5.655, 26.486], [-0.546, 1.483, 22.572], [2.978, 0.409, 26.479], [4.724, 4.543, 26.777], [1.226, 3.168, 28.246], [8.808, 3.155, 16.895], [2.937, 1.868, 22.134], [1.222, 4.42, 20.777], [-0.527, 7.13, 27.868], [-0.224, 6.832, 18.578], [3.012, 8.318, 24.23], [8.223, 0.722, 28.292], [8.114, 9.274, 24.557], [6.476, 5.655, 26.485], [1.222, 4.542, 26.775], [2.976, 3.131, 26.29], [0.084, 9.845, 18.435], [3.007, 0.222, 14.608], [4.057, 7.809, 18.97], [1.808, 4.564, 17.567], [5.515, 3.954, 16.927], [-0.492, 9.483, 22.831], [9.165, 2.144, 15.598], [7.31, 5.858, 17.865], [3.037, 9.687, 22.808], [8.946, 5.938, 14.769], [7.834, 0.046, 20.972], [4.765, 6.465, 17.912], [4.578, 9.395, 18.578], [4.879, 0.296, 14.315], [6.675, 8.279, 19.637], [4.605, 1.635, 12.124], [9.747, 9.349, 17.011], [9.154, 1.603, 11.707], [1.98, 2.742, 17.701], [9.652, 8.828, 12.134], [9.652, 6.456, 23.321], [7.79, 2.275, 14.637], [4.536, 1.791, 24.198], [1.253, 7.064, 21.426], [6.503, 10.116, 19.852], [1.277, 10.074, 20.881], [6.789, 4.128, 22.578], [5.962, 5.539, 16.727], [8.738, 7.611, 14.714], [8.215, 5.207, 22.679], [7.604, 5.425, 11.339], [2.235, 7.683, 18.587], [0.358, 8.241, 16.227], [0.519, 7.926, 12.553], [4.001, 4.008, 20.172], [7.394, 5.262, 15.288], [9.94, 6.374, 10.719], [6.277, 8.138, 24.176], [-0.766, 4.147, 22.51], [2.639, 3.337, 20.897], [0.714, 1.924, 16.859], [10.214, 5.598, 15.942], [9.191, 0.284, 16.022], [6.872, 0.471, 18.453], [4.995, 6.279, 15.246], [2.495, 6.748, 15.63], [8.132, 5.858, 21.04], [-0.048, 2.903, 14.424]]}, "run_times": ["melt and quench of 2 cells with the learned potential PET-MAD, 64 runs (192 atoms): 2,609 to 7,186 s each on 4 vCPUs (AMD EPYC, Intel Xeon).", "r²SCAN relaxation, 127 runs (192 atoms): 134 to 1,825 s each on 16 vCPUs (AMD EPYC, Intel Xeon).", "HSE06 single point, 4 runs (192 atoms): 673 to 874 s each on 16 vCPUs (AMD EPYC)."]}